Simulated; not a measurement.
{"material": "amorphous Sn₇₀Si₂₁Ga₉ oxide", "nominal_atomic_percent": {"Ga": 3.05, "O": 66.16, "Si": 7.11, "Sn": 23.69}, "how_its_cells_were_made": "The learned potential PET-MAD-S 1.6 cooled 6 melts of about 100 atoms (starting temperature 3500 to 3900 K) at 77 to 86 K/ps, with its pressure corrected to DFT's, to 45% of their starting temperature, and then to 300 K in a few ps. VASP, in r²SCAN+rVV10 without spin, then relaxed each glass's atoms and volume at 0 K. Springs kept the hot anions from pairing. So fast a quench leaves more disorder than a real glass has, and the composition may really crystallise or unmix.", "cell": "Number 5 of 6. One cell's values scatter about the glass's.", "atoms_in_the_cell": {"Ga": 4, "O": 68, "Si": 7, "Sn": 24}, "structure": {"method": "A learned potential's quench, last relaxed in r²SCAN+rVV10 by our DFT code.", "cubic_cell_side_angstrom": 11.022, "positions_angstrom": {"Ga": [[10.6, 0.66, 10.09], [0.4, 6.71, 8.77], [7.68, 4.67, 9.37], [10.76, 6.05, 2.94]], "O": [[2.26, 6.36, 9.34], [4.72, 2.75, 3.36], [2.42, 1.79, 4.31], [8.85, 2.02, 1.43], [8.65, 0.45, 6.45], [10.92, 1.98, 5.42], [3.73, 7.47, 3.36], [2.64, 2.19, 1.74], [8.85, 6.94, 0.53], [2.29, 3.8, 6.34], [1.91, 9.86, 1.3], [6.59, 3.17, 9.39], [10.74, 2.65, 10.67], [8.77, 1.24, 9.65], [9.24, 5.04, 2.46], [5.51, 8.17, 5.01], [2.6, 9.39, 9.7], [6.6, 2.62, 5.78], [0.0, 2.81, 3.02], [6.36, 0.63, 8.3], [7.48, 7.13, 3.16], [10.06, 10.48, 0.47], [8.5, 5.24, 5.45], [1.78, 0.51, 6.85], [6.87, 6.07, 10.19], [2.83, 7.09, 1.03], [0.19, 7.64, 1.98], [1.32, 7.74, 7.39], [0.61, 2.59, 8.26], [7.45, 6.52, 7.5], [10.11, 6.53, 7.13], [9.86, 0.39, 3.57], [7.85, 9.19, 4.78], [4.94, 7.82, 9.15], [3.07, 4.73, 3.96], [7.22, 0.12, 0.51], [5.54, 2.09, 0.72], [2.05, 3.68, 10.18], [6.82, 4.15, 2.5], [3.87, 4.35, 0.76], [10.71, 9.59, 5.64], [8.08, 9.12, 9.64], [5.6, 9.19, 1.6], [2.76, 9.77, 4.41], [3.69, 9.29, 6.86], [10.28, 10.76, 8.41], [0.3, 5.19, 4.48], [10.96, 5.04, 9.48], [8.91, 9.11, 2.34], [1.43, 0.62, 10.35], [4.12, 1.64, 6.54], [3.85, 0.25, 0.13], [8.77, 4.36, 7.97], [0.67, 4.96, 1.4], [1.52, 7.56, 4.41], [6.98, 9.13, 7.28], [4.18, 0.32, 3.02], [8.33, 4.09, 0.08], [9.81, 7.37, 4.23], [5.56, 5.19, 4.53], [10.96, 8.06, 9.86], [5.01, 4.19, 7.39], [5.57, 6.22, 1.68], [8.6, 2.52, 4.22], [7.06, 0.4, 3.09], [3.61, 6.59, 6.56], [3.88, 2.19, 9.03], [5.82, 10.71, 5.5]], "Si": [[10.1, 1.91, 4.01], [3.47, 1.76, 3.06], [0.51, 3.56, 9.56], [8.7, 5.65, 6.99], [8.57, 8.24, 3.67], [6.51, 9.23, 5.75], [2.42, 10.44, 10.87]], "Sn": [[3.59, 2.39, 11.02], [4.73, 4.57, 2.6], [0.08, 7.7, 5.78], [8.73, 0.05, 1.93], [3.35, 8.04, 5.27], [10.01, 8.45, 0.45], [7.35, 0.94, 4.98], [7.56, 5.71, 1.27], [5.6, 7.81, 2.9], [10.11, 3.63, 1.29], [10.78, 0.25, 6.56], [8.11, 10.73, 8.41], [1.42, 3.59, 4.47], [6.83, 7.73, 8.95], [3.15, 8.0, 8.46], [7.3, 4.11, 4.46], [7.43, 2.09, 10.91], [2.45, 2.25, 7.63], [3.48, 11.01, 5.72], [2.06, 8.26, 2.41], [5.47, 0.12, 1.52], [2.25, 5.49, 0.16], [4.05, 4.81, 5.83], [5.68, 2.37, 7.75]]}}, "density": {"method": "The volume that VASP's r²SCAN+rVV10 gave after the learned potential's quench.", "known_error": "It was 4% from the measured density (root mean square) in 45 oxide glasses and dense films.", "g_per_cm3": 5.47}, "thermal_conductivity": {"method": "Calculated by the harmonic theory of Allen and Feldman, in r²SCAN+rVV10 without spin, by our plane-wave PAW DFT code. That relaxed the cell's atoms again at its volume, to 0.003 eV/Å, and found its force constants by perturbation theory, at 500 eV and Γ. They were interpolated to 4×4×4 wavevectors, with the long-ranged forces of the Born charges. A mode's diffusivity sums its couplings to the others by the heat flux, and we gave that sum's delta function a Gaussian's standard deviation of 1.2 meV, which is four spacings of the lower half of the modes. The modes have Bose–Einstein statistics, and the structure is frozen at every temperature. Anharmonicity, the long free paths of sound waves, any electrons' heat and a film's interfaces are left out.", "known_error": "It usually reads low, and it failed its check on films. For about 55 bulk oxide glasses at room temperature, it gave a median 0.8 of the measured value, and 0.65 to 1.1 for eight in ten. About a quarter of those were measured as diffusivities, which we multiplied by our own heat capacities. For 19 oxide and nitride films the median was 0.8 too, but that range was 0.5 to 1.6, and it predicted the changes between one laboratory's films no better than assuming none. In–Zn and In–Ga–Zn oxides read 0.45 to 0.75, and no oxide of Hf or Zr could be checked. Other temperatures are nearly unchecked, and the cold values can be much lower still, as Si₃N₄'s was at 100 K.", "cautions": ["Some of these results are doubtful; see the notes after them."], "at_300_k_w_per_m_k": 0.679, "along_x_y_and_z_at_300_k_w_per_m_k": [0.709, 0.684, 0.646], "by_temperature_w_per_m_k": {"100 K": 0.396, "150 K": 0.51, "200 K": 0.587, "250 K": 0.641, "300 K": 0.679, "400 K": 0.728, "500 K": 0.756, "600 K": 0.773}, "notes_on_the_results": {"cautions": ["In this cell, some interpolated modes away from Γ are imaginary, and are left out.", "In this cell, halving or doubling the Gaussian changes the value at 100 K by 11%."]}}, "dielectric_response": {"method": "Perturbation theory in r²SCAN+rVV10 by our DFT code, on a shifted 2×2×2 mesh, with the ions' part from the harmonic modes at Γ. One soft mode can dominate that part in a cell.", "known_error": "These weren't themselves checked against measurements. In 356 oxide cells both constants were a median 2% above those of a method in VASP, whose static constant erred by about 25% against measured oxides. That one was 1.6 to 1.8 times too high for five of nine films with much La or Zr, and only 0.4 to 0.6 of the four highest measured constants, those of Nb₂O₅, SrTa₂O₆, LaLuO₃ and a bismuth borate.", "electronic_dielectric_constant": 3.7, "static_dielectric_constant": 14.0, "mean_born_charges_e": {"Ga": 3.09, "O": -1.95, "Si": 3.29, "Sn": 4.04}}, "run_times": ["r²SCAN+rVV10 relaxation, perturbation theory with a field and Allen–Feldman sums in our DFT code (103 atoms): 606 s on 16 vCPUs (AMD EPYC)."]}